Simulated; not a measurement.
{"what": "The least recoil energy that knocks O off a surface, as in sputtering and in the ion step of plasma atomic layer etching", "surface": "bare Ru(0001), then modified (added O: 4 in the cell, or 5.3 per nm²)", "kick": "It's given to the O atom, along the outward normal.", "series": "Other records change the material, its ending, the modifier, its coverage, the kicked atoms or the angle.", "method": "Born–Oppenheimer molecular dynamics in plane-wave PAW DFT, with r²SCAN in VASP, a cutoff of 400 eV and no dipole correction. It has a shifted 2×2 mesh, Gaussian smearing of 0.2 eV, whose free energy it follows, and the PAW files O and Ru.", "search": "The kicked atoms are given one common velocity, and the rest start still, at 0 K. Velocity Verlet moves them on VASP's forces, with no thermostat and a time step that keeps each move under about 0.1 Å. As bonds stretch, the electrons are solved again from spin-polarised starts, and a lower state is taken. A trial near the threshold then goes back to about where that state became the lower. The energy that it still gains is added to the outward motion of the kicked atoms and their ligands. A trial ends once the leading atom has turned back, or has come clear, with whatever it carries, by 2.5 Å more than the covalent radii's sum and at least 4 Å, or by 0.8 Å less once it's over the whole slab and pulled by under 0.2 eV/Å. One that does neither in 1.6 ps or 700 steps, or that nears the slab's next image, counts as not leaving. One that is clear counts as leaving if it has energy to spare. That is its kinetic energy along the normal, less the binding that remains and the numerical drift of the total energy, of which a hot molecule, or one with atoms that weren't kicked, is charged only its rise's share. The binding comes from the slab and the fragment calculated apart, each neutral and as it stands. Kicks are tried until one that takes it off and one that doesn't lie within 6%. That assumes that a stronger kick never does less, which can fail where the atom runs into others or can take them with it. Where that seemed likely, a weaker kick was tried too.", "limits": "This is one site and one direction, and counts only the first flight. What leaves is taken to be neutral, and the electrons stay in their lowest state that was found. Their total spin is free to change, which a real flight may be too quick for, and would then cost more. There are no vibrations, which would spread the threshold, and no spin–orbit coupling, which would lower it for a heavy open-shell atom. It isn't the ion energy at which sputtering begins, since an ion passes on only part of its energy, and that has to be turned outwards.", "check_against_measurements": "Three thresholds in r²SCAN were checked against electron-beam damage. A threshold's largest part is the energy to free an atom, which was checked by 24 elements' cohesive energies, without zero-point or spin–orbit terms. In r²SCAN those are a mean of 0.36 eV (6%) off, and the differences between elements 0.51 eV (25%), of which 94% have the right sign. The three thresholds meet the marks that were set beforehand, but those differences miss theirs, of 20%, so a comparison between elemental solids is rough. Its bonds to other elements weren't checked.", "slab": "Ru₆₀O₄, over 76 Å². The slab was cut from the bulk crystal, with 5 atomic layers. The lowest 2 are held at the bulk's places. The modified layer is the lowest, in r²SCAN+rVV10 in our DFT code, of those that learned potentials proposed after 8,765 trial structures. A plasma leaves a layer that is less ordered, and often thicker. Its lattice is r²SCAN+rVV10's, from our DFT code. Its free atoms were relaxed in r²SCAN in VASP, to a largest force of 0.04 eV/Å.", "threshold_in_r²SCAN": {"eV": 5.51, "between_eV": [5.374, 5.67], "found": "where the spare energy vanishes, by interpolation", "the_O_leaves_just_above_it_as": "O", "ratio_to_the_frozen_removal_energy": 1.03}, "the_kicked_atoms": {"about": "In r²SCAN, before the kick. Bonds are judged by distance, up to 1.25 times the covalent radii's sum, but none is counted between a compound's cations, and only one for an H on a non-metal. Bader's charges scatter by about 0.1 e between like atoms.", "kicked_mass_Da": 16.0, "depth_of_the_O_under_the_highest_atom_Å": 0.0, "bonds_to_the_rest_Å": {"O–Ru": [1.97, 2.02, 2.03]}, "Bader_charges_e": {"the_kicked_O": -0.8, "mean_of_the_atoms_that_hold_it": {"Ru": 0.37}}}, "frozen_removal_energy": {"about": "The energy to take the kicked atoms far away with every atom frozen, theirs and the slab's, as single points on the r²SCAN structure. The slab and the free atoms are each neutral, and each the lowest that a few starting spins led to. The other methods start from r²SCAN's electronic states, and only rVV10 has long-range dispersion. Nothing relaxes, so it's more than a desorption energy.", "eV": {"r²SCAN": 5.37, "r²SCAN+rVV10": 5.5, "PBEsol": 6.12, "RPBE": 4.96}, "the_methods": "agree that it costs energy", "spread_eV": 1.16, "spread_%_of_r²SCAN's": 21.6, "moments_in_r²SCAN_μB": {"free O": 2, "the slab that is left": 0.0}}, "trials_in_r²SCAN": [{"kick_eV": 5.374, "outcome": "O comes clear, but would fall back", "after_fs": 112, "steps_calculated": 49, "highest_rise_Å": 2.62, "kinetic_energy_along_the_normal_eV": 0.02, "binding_that_remains_eV": 0.11, "spare_eV": -0.14, "gained_by_changes_of_spin_state_eV": 0.05, "drift_of_the_total_energy_%_of_the_kick": 1.0}, {"kick_eV": 5.67, "outcome": "O leaves", "after_fs": 68, "steps_calculated": 36, "highest_rise_Å": 2.58, "kinetic_energy_along_the_normal_eV": 0.38, "binding_that_remains_eV": 0.14, "spare_eV": 0.16, "gained_by_changes_of_spin_state_eV": 0.01, "drift_of_the_total_energy_%_of_the_kick": 1.5}, {"kick_eV": 7.818, "outcome": "O leaves", "after_fs": 40, "steps_calculated": 35, "highest_rise_Å": 2.67, "kinetic_energy_along_the_normal_eV": 2.5, "binding_that_remains_eV": 0.12, "spare_eV": 2.36, "gained_by_changes_of_spin_state_eV": 0.01, "drift_of_the_total_energy_%_of_the_kick": 0.2}], "the_slowest_flight_that_left": {"about": "In r²SCAN, after the kick of 5.67 eV. The rise, the kinetic energy and the pull are along the normal, for the centre of mass of the kicked atoms with any ligands that hung on them, less any that have broken away. Their moment is that within the PAW spheres, which hold only part of it.", "columns": ["fs", "rise_Å", "kinetic_energy_eV", "the_cell's_potential_energy_eV", "pull_back_eV_per_Å", "moment_μB"], "rows": [[6.82, 0.53, 4.12, 1.55, 4.57, 0.0], [15.82, 1.06, 1.85, 3.72, 2.6, 0.95], [29.09, 1.58, 0.93, 4.61, 1.22, 1.24], [43.62, 2.01, 0.59, 4.98, 0.5, 1.38], [64.62, 2.51, 0.4, 5.24, 0.26, 1.45]], "hardest_pull_eV_per_Å": 4.77, "at_a_rise_of_Å": 0.71, "as_O_comes_clear": {"angle_from_the_normal_deg": 2, "kinetic_energy_of_its_sideways_motion_eV": 0.0, "kinetic_energy_of_the_slab_eV": 0.12, "largest_move_of_an_atom_of_the_slab_Å": 0.12}}, "least_energy_of_a_particle_that_could_give_the_kick": {"about": "By the kinematics of one elastic head-on collision, from the r²SCAN threshold. They hold only for one direct hit from behind the atom, as by an electron that has crossed a thin foil, and aren't thresholds for a plasma's ions.", "an_ion_eV": {"He": 8.61, "Ne": 5.59, "Ar": 6.75, "Kr": 10.2, "Xe": 14.2}, "an_electron_keV": 38.7}, "tests_of_the_method": {"The frozen removal energy in r²SCAN on a shifted 4×4 mesh": {"eV": 5.39, "difference_eV": 0.02, "difference_%": 0.4}}, "structure": {"about": "In Å, with atoms counted from 0.", "cell": [[9.343, 0.0, 0.0], [-4.671, 8.091, 0.0], [0.0, 0.0, 23.7]], "symbols": ["Ru", "Ru", "Ru", "Ru", "Ru", "Ru", "Ru", "Ru", "Ru", "Ru", "Ru", "Ru", "Ru", "Ru", "Ru", "Ru", "Ru", "Ru", "Ru", "Ru", "Ru", "Ru", "Ru", "Ru", "Ru", "Ru", "Ru", "Ru", "Ru", "Ru", "Ru", "Ru", "Ru", "Ru", "Ru", "Ru", "Ru", "Ru", "Ru", "Ru", "Ru", "Ru", "Ru", "Ru", "Ru", "Ru", "Ru", "Ru", "Ru", "Ru", "Ru", "Ru", "Ru", "Ru", "Ru", "Ru", "Ru", "Ru", "Ru", "Ru", "O", "O", "O", "O"], "positions": [[-1.557, 5.394, 2.0], [3.114, 0.0, 2.0], [0.779, 1.348, 2.0], [0.779, 4.045, 2.0], [0.779, 6.742, 2.0], [3.114, 2.697, 2.0], [3.114, 5.394, 2.0], [7.786, 0.0, 2.0], [5.45, 1.348, 2.0], [5.45, 4.045, 2.0], [-3.893, 6.742, 2.0], [-1.557, 2.697, 2.0], [-0.779, 4.045, 4.126], [-0.779, 6.742, 4.126], [1.557, 0.0, 4.126], [1.557, 2.697, 4.126], [1.557, 5.394, 4.126], [3.893, 1.348, 4.126], [3.893, 4.045, 4.126], [3.893, 6.742, 4.126], [6.228, 0.0, 4.126], [6.228, 2.697, 4.126], [-3.114, 5.394, 4.126], [-0.779, 1.348, 4.126], [-1.558, 5.388, 6.222], [3.112, -0.008, 6.256], [0.775, 1.34, 6.252], [0.778, 4.032, 6.263], [0.776, 6.735, 6.227], [3.116, 2.688, 6.229], [3.113, 5.384, 6.258], [7.78, -0.005, 6.222], [5.442, 1.339, 6.262], [5.45, 4.04, 6.251], [-3.899, 6.736, 6.264], [-1.563, 2.691, 6.26], [-0.761, 4.022, 8.417], [-0.765, 6.773, 8.432], [1.578, -0.001, 8.382], [1.546, 2.704, 8.428], [1.562, 5.404, 8.358], [3.905, 1.328, 8.394], [3.898, 4.062, 8.43], [3.906, 6.719, 8.419], [6.203, 0.001, 8.426], [6.23, 2.688, 8.384], [-3.128, 5.4, 8.41], [-0.769, 1.371, 8.417], [-1.559, 5.407, 10.409], [3.168, -0.046, 10.588], [0.696, 1.417, 10.514], [0.738, 3.957, 10.52], [0.748, 6.787, 10.512], [3.108, 2.706, 10.481], [3.215, 5.379, 10.516], [7.768, 0.011, 10.413], [5.451, 1.279, 10.576], [5.425, 4.148, 10.508], [-3.954, 6.653, 10.515], [-1.445, 2.705, 10.516], [1.573, 5.388, 11.663], [6.298, 2.783, 11.67], [3.839, 1.436, 11.793], [1.45, -0.016, 11.679]], "held_atoms": [0, 1, 2, 3, 4, 5, 6, 7, 8, 9, 10, 11, 12, 13, 14, 15, 16, 17, 18, 19, 20, 21, 22, 23], "kicked_atoms": [62], "direction_of_the_kick": [0, 0, 1], "moves_of_over_0.2_Å_by_the_end_of_the_trial_at_5.67_eV": {"O 62": [0.0, 0.02, 2.58]}}, "run_times": ["r²SCAN relaxation in VASP (64 atoms): 1,491 s on 32 vCPUs (Intel Xeon).", "single point in VASP (r²SCAN), 7 runs (63 to 64 atoms): 513 to 1,309 s each on 32 vCPUs (AMD EPYC, Intel Xeon).", "single points of a free atom or molecule in VASP, in several spin states (r²SCAN) (1 atoms): 37 s on 16 vCPUs (AMD EPYC).", "a leg of a r²SCAN trajectory in VASP, 10 runs (64 atoms): 3,889 to 6,455 s each on 32 vCPUs (AMD EPYC, Intel Xeon).", "single points in VASP (r²SCAN, r²SCAN+rVV10, PBEsol, RPBE), 2 runs (63 to 64 atoms): 301 to 701 s each on 32 vCPUs (AMD EPYC, Intel Xeon).", "single points of a free atom or molecule in VASP, in several spin states (r²SCAN, r²SCAN+rVV10, PBEsol, RPBE) (1 atoms): 45 s on 16 vCPUs (AMD EPYC).", "r²SCAN single point in VASP, with Bader's charges by critic2 (64 atoms): 227 s on 32 vCPUs (Intel Xeon)."]}